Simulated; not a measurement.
{"formula": "SrCaP2", "space_group": "P-62m", "property": "electronic permittivity and Born charges", "method": {"name": "HSE06 perturbation theory, with the ions held, on the structure from r²SCAN+rVV10", "program": "dft", "known_error": "In our tests of HSE06 on 19 crystals without moments, the electronic permittivity was typically 2% from the measured one, and at worst 35% too low."}, "notes": ["The indices and the reflectance, at normal incidence, hold well below the gap and above the vibrations, and the polarisability is by Clausius and Mossotti's relation. A single permittivity is a mean over directions, and the single index and the reflectance follow from the mean electronic permittivity. The principal indices are listed lowest first, and the birefringence is their spread.", "Tensors have x along a and y in the plane of a and b, and a Born tensor is that of the atom at its site's listed position, with a row for each direction of the field. An element's sites are numbered in the structure's order.", "The structure's stability wasn't tested in HSE06."], "caution": "Some of these results are doubtful; see the notes after them.", "values": {"electronic_permittivity": 6.58, "refractive_index": 2.57, "principal_refractive_indices": [2.397, 2.397, 2.872], "birefringence": 0.476, "reflectance_below_the_gap": 0.193, "electronic_polarisability_Å3_per_formula_unit": 16.1, "electronic_permittivity_tensor": [[5.74, 0, 0], [0, 5.74, 0], [0, 0, 8.25]], "born_charges_e": [{"site": "Sr", "mean": 2.22, "tensor": [[2.06, 0, 0], [0, 2.12, 0], [0, 0, 2.47]]}, {"site": "Ca", "mean": 1.97, "tensor": [[2.11, 0, 0], [0, 2.07, 0], [0, 0, 1.72]]}, {"site": "P1", "mean": -2.09, "tensor": [[-2.07, 0, 0], [0, -2.07, 0], [0, 0, -2.13]]}, {"site": "P2", "mean": -2.09, "tensor": [[-2.1, -0.01, 0], [0.01, -2.1, 0], [0, 0, -2.08]]}]}, "structure": {"cell": {"a": 7.794, "c": 5.924}, "sites": [["Sr", "3f", 0.3618, 0, 0], ["Ca", "3g", 0.6927, 0, 0.5], ["P", "2e", 0, 0, 0.194], ["P", "4h", "1/3", "2/3", 0.3093]], "relaxed_in": "r²SCAN+rVV10", "starting_structure": "a calculated one, made by putting other elements into a structure from the Materials Project or the Crystallography Open Database and relaxing it with the learned potential PET-OMat"}, "ground_state": {"method": "r²SCAN+rVV10", "program": "dft", "energy_above_hull_meV_per_atom": 0, "magnetic_order": "none"}, "notes_on_the_results": {"notes": ["Where the gap without exact exchange is narrow or closed, as it is here, HSE06's electronic permittivity can be far off.", "The remaining notes are on the crystal's structure and ground state.", "At its size, the gap in r²SCAN+rVV10 is typically 20 to 40% too narrow, by our tests, and can be under half the real one."]}, "run_times": {"this_property": ["HSE06 single point (12 atoms, 36 k-points): 18 s on 16 vCPUs (AMD EPYC).", "HSE06 DFPT permittivity and Born charges with their ground state (12 atoms, 36 k-points, 8×8×8 k-mesh for the field's response in a reduced basis, 2×2×2 k-mesh for the exact exchange in that response): 15 min on 32 vCPUs (AMD EPYC).", "Together these used 8.2 vCPU-hours."]}}